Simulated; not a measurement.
{"formula": "Cs3SbO4", "space_group": "Pnma", "property": "electronic permittivity and Born charges", "method": {"name": "HSE06 perturbation theory, with the ions held, on the structure from r²SCAN+rVV10", "program": "dft", "known_error": "In our tests of HSE06 on 19 crystals without moments, the electronic permittivity was typically 2% from the measured one, and at worst 35% too low."}, "notes": ["The indices and the reflectance, at normal incidence, hold well below the gap and above the vibrations, and the polarisability is by Clausius and Mossotti's relation. A single permittivity is a mean over directions, and the single index and the reflectance follow from the mean electronic permittivity. The principal indices are listed lowest first, and the birefringence is their spread.", "Tensors have x along a and y in the plane of a and b, and a Born tensor is that of the atom at its site's listed position, with a row for each direction of the field. An element's sites are numbered in the structure's order.", "The structure's stability wasn't tested in HSE06.", "The values leave out spin–orbit coupling.", "The remaining notes are on the crystal's structure and ground state.", "The gap in r²SCAN+rVV10 is typically 20 to 30% too narrow, by our tests."], "structure": {"cell": {"a": 12.77, "b": 9.143, "c": 6.795}, "sites": [["Cs", "4c", 0.0759, 0.25, 0.1497], ["Cs", "8d", 0.1468, 0.0057, 0.7], ["Sb", "4c", 0.3883, 0.25, 0.7735], ["O", "4c", 0.0054, 0.25, 0.5562], ["O", "4c", 0.2663, 0.25, 0.9309], ["O", "8d", 0.1102, 0.5798, 0.1173]], "relaxed_in": "r²SCAN+rVV10", "starting_structure": "a calculated one from the Materials Project"}, "values": {"electronic_permittivity": 2.77, "refractive_index": 1.66, "principal_refractive_indices": [1.662, 1.665, 1.667], "birefringence": 0.005, "reflectance_below_the_gap": 0.062, "electronic_polarisability_Å3_per_formula_unit": 17.6, "electronic_permittivity_tensor": [[2.76, 0, 0], [0, 2.77, 0], [0, 0, 2.78]], "born_charges_e": [{"site": "Cs1", "mean": 1.4, "tensor": [[1.32, 0, -0.29], [0, 1.51, 0], [-0.2, 0, 1.37]]}, {"site": "Cs2", "mean": 1.31, "tensor": [[1.34, -0.02, 0.02], [0.02, 1.28, 0.06], [-0.01, 0.12, 1.32]]}, {"site": "Sb", "mean": 3.05, "tensor": [[3.09, 0, -0.11], [0, 3.06, 0], [-0.12, 0, 3.01]]}, {"site": "O1", "mean": -1.78, "tensor": [[-1.98, 0, 0.38], [0, -1.51, 0], [0.31, 0, -1.86]]}, {"site": "O2", "mean": -1.82, "tensor": [[-2.16, 0, 0.36], [0, -1.59, 0], [0.39, 0, -1.71]]}, {"site": "O3", "mean": -1.73, "tensor": [[-1.47, 0.04, -0.07], [0.07, -2.01, -0.45], [-0.06, -0.45, -1.72]]}]}, "ground_state": {"method": "r²SCAN+rVV10", "program": "dft", "energy_above_hull_meV_per_atom": 0, "magnetic_order": "none"}, "run_times": {"this_property": ["HSE06 single point (32 atoms, 4 k-points): 18 s on 16 vCPUs (AMD EPYC).", "HSE06 DFPT permittivity and Born charges with their ground state (32 atoms, 4 k-points): 11 min on 32 vCPUs (AMD EPYC).", "Together these used 5.8 vCPU-hours."]}}